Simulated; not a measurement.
{"formula": "RhSbP", "space_group": "P2_1/c", "property": "point defect", "of": {"defect": "Rh vacancy"}, "method": {"name": "HSE06 supercell at one k-point, with the atoms held where r²SCAN left them after a search in PBEsol, and corrected for its size", "program": "VASP 6.6.1, with our DFT code for the band gap and the permittivities, and pydefect 0.10.1 for the correction"}, "notes": ["Charges from +3 to −3 were calculated, in a supercell of 72 atoms whose images lie 11.5 Å apart. There, at one mean-value k-point, away from Γ, VASP relaxed 18 defect structures with PBEsol, and then, with r²SCAN, the best at each charge that the defect held. A relaxation stops, often at its first step in the second functional, once it is predicted to gain under 4 meV more in the first or 8 meV in the second, and that gain is counted. One that runs out of steps may have up to 50 meV left. The size correction (after Kumagai and Oba) uses a static permittivity of 30 to 32 by axis."], "caution": "Some of these results are doubtful; see the notes after them.", "structure": {"cell": {"a": 6.239, "b": 6.199, "c": 6.256, "beta": 113.52}, "sites": [["Rh", "4e", 0.2058, 0.0158, 0.2032], ["Sb", "4e", 0.3421, 0.6237, 0.1402], ["P", "4e", 0.1488, 0.1364, 0.8273]], "relaxed_in": "r²SCAN", "starting_structure": "a calculated one from the Alexandria database"}, "values": {"host_band_gap_eV": 0.73, "stable_charges": null, "transition_levels": null}, "ground_state": {"method": "r²SCAN", "program": "our DFT code", "energy_above_hull_meV_per_atom": 0, "magnetic_order": "none"}, "notes_on_the_results": {"notes": ["VASP then ran HSE06 on four of the defect's structures and on the perfect cell, with the atoms held. Those are the states that were stable in r²SCAN or might become so, and the hybrid hasn't tested any other charge. The valence-band top is the perfect cell's highest level, moved by r²SCAN's step from its k-point to the true top, and the gap of 0.7 eV is HSE06's by our DFT code. These values leave out spin–orbit coupling, which narrows the ground state's gap by 0.04 eV.", "A carrier is widely spread in the hybrid. In so small a cell its exchange with itself and the size correction then make its level too deep, so that isn't settled.", "A charge of +1 or −3 isn't counted, since its last carriers may belong to the host, and stay near the defect only in so small a cell. But it may be a real state of the defect.", "As the Fermi level rises through the gap, the defect's charge seems to go from +1 to −1, then −3. (+1/−1) isn't settled, and came out 0.28 eV above the valence-band top and 0.45 eV below the conduction-band bottom. It takes more than one electron at once, but there the charge 0 lies 0.03 eV higher, so near that a negative U isn't shown. (−1/−3) isn't settled, and came out 0.72 eV above the valence-band top and 0.01 eV below the conduction-band bottom. It takes more than one electron at once, and there the charge −2 lies at most 0.01 eV higher (which is what a free electron adds to the charge of −1), so the size of any negative U isn't known.", "Counting from the valence-band top, the study from r²SCAN's energies, in the same gap, has (0/−1) at 0.37 eV.", "At a charge of +1, its 3 nearest P (at first 2.35 Å away) move by under 0.05 Å on average, its 3 nearest Sb (at first 2.66 Å away) move about 0.05 Å inwards, and its nearest Rh (at first 2.81 Å away) moves about 0.05 Å inwards. At a charge of −1, its 3 nearest P (at first 2.35 Å away) move by up to 0.1 Å outwards and 0.2 Å inwards, its 3 nearest Sb (at first 2.66 Å away) move by up to 0.3 Å inwards, and its nearest Rh (at first 2.81 Å away) moves about 0.1 Å inwards. At a charge of −3, its 3 nearest P (at first 2.35 Å away) move about 0.05 Å inwards, its 3 nearest Sb (at first 2.66 Å away) move about 0.15 Å inwards, and its nearest Rh (at first 2.81 Å away) moves about 0.05 Å inwards.", "At a charge of −3 a carrier has a wide orbital, which in so small a cell gains up to 0.10 eV too much by exchange with itself, so it may be bound that much less.", "That near the conduction-band bottom, and at so high a charge, (−1/−3) may not lie in the gap at all, given the error of the correction for the cell's size.", "The study in r²SCAN has these doubts, which the hybrid hasn't tested. Two or more of the vacancy's holes can bond the anions around it in many ways, and the search began from few of those. In our tests on cations' vacancies a wider one lowered some states by over 1 eV, and changed the stable charges of 25 of 38, mostly by adding a positive one low in the gap. So at the charges that hold that many holes the energy may be too high, and a stable charge or a level may be missing or wrong.", "In r²SCAN another spin lay about as low at a charge of −1. The hybrid wasn't run with that spin, so such a charge may be more stable than it seems here.", "The remaining notes are on the crystal's structure and ground state.", "Without spin–orbit coupling, a narrow gap in r²SCAN of a compound of Sb, Te, Hg or Tl can be too wide as well as too narrow."], "on_the_method": {"known_error": "This sort of defect wasn't checked systematically, but donors' levels deeper than 0.1 eV were 0.3 eV from measured ones on average, and anion vacancies' 0.5 eV."}}, "run_times": {"this_property": ["Our DFT code, r²SCAN single point (12 atoms, 48 k-points): 12 s on 4 vCPUs (AMD EPYC).", "Our DFT code, HSE06 single point with band energies (12 atoms, 72 k-points, bands at 8 k-points): 3.5 min on 16 vCPUs (AMD EPYC).", "Our DFT code, r²SCAN single point with band energies (12 atoms, 96 k-points, bands at 4 k-points): 10 s on 4 vCPUs (AMD EPYC).", "Our DFT code, r²SCAN DFPT Γ-point phonons, permittivity and Born charges with their ground state (12 atoms, 180 k-points, 900-point k-mesh for the density and further k-points of its own for the field's response): 3.4 min on 16 vCPUs (AMD EPYC).", "pydefect, finite-size charge corrections, 25 runs: 2 to 3 s each on 4 vCPUs (AMD EPYC), summing to 56 s.", "Its runs, timed or not, include those on the perfect crystal, and the semilocal search for the defect's structures."]}}